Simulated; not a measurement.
{"formula": "CaNi2Sn", "space_group": "P6_3/mmc", "property": "plasma frequency and Fermi velocity", "method": {"name": "r²SCAN", "program": "The DFT code and BoltzTraP2 26.3.1", "known_error": "In our tests on 28 metals, its plasma frequencies missed the measured ones by 13% in the median and were mostly too high, most of all in the magnets Fe and FeSn, at 1.7 and 2.6 times the measured."}, "notes": ["BoltzTraP2 interpolated the bands from 728 irreducible k-points. The sums over the Fermi surface are at 300 K, without spin–orbit coupling. The plasma frequency is Drude's, unscreened. All electrons are taken to have one mean free path λ, which isn't calculated. Correlations that make electrons heavier are left out."], "structure": {"cell": {"a": 4.312, "c": 9.791}, "sites": [["Ca", "2c", "1/3", "2/3", 0.25], ["Ni", "4f", "1/3", "2/3", 0.5365], ["Sn", "2a", 0, 0, 0]], "relaxed_in": "r²SCAN", "starting_structure": "a calculated one from the Alexandria database"}, "values": {"plasma_frequency_eV": 5.16, "rms_fermi_velocity_1e5_m_per_s": 6.03, "resistivity_times_mean_free_path_1e-16_ohm_m2": 11.5, "lowest_plasma_frequency_eV": 2.98, "highest_plasma_frequency_eV": 5.96, "resistivity_times_mean_free_path_along_best_axis_1e-16_ohm_m2": 8.84, "resistivity_times_mean_free_path_along_worst_axis_1e-16_ohm_m2": 29.2}, "ground_state": {"method": "r²SCAN", "program": "dft", "energy_above_hull_meV_per_atom": 46, "magnetic_order": "none"}, "notes_on_the_results": {"notes": ["The plasma frequency is 5.96 eV in the ab plane and 2.98 along c, with a root mean square of 5.16. On their own k-mesh, these sums have 0.55 states per eV and atom at the Fermi level.", "The resistivity times λ is 8.84 × 10⁻¹⁶ Ω m² in the ab plane and 29.2 along c, with a harmonic mean of 11.5."]}, "run_times": {"this_property": ["r²SCAN single point with band energies, 2 runs (8 atoms, 324 k-points): 11 s (bands at 48 k-points) and 13 s (bands at 108 k-points) on 4 vCPUs (AMD EPYC).", "r²SCAN single point with band energies, 5 runs (8 atoms, 324 k-points): from 8 s (bands at 288 k-points) to 34 s (bands at 728 k-points) on 16 vCPUs, summing to 75 s.", "BoltzTraP2, band interpolation and Boltzmann transport, 4 runs (8 atoms, 5 bands): from 6 s (48 irreducible k-points) to 13 s (728 irreducible k-points) on 4 vCPUs (Intel Xeon), summing to 33 s.", "Together these used 24 vCPU-minutes."]}}